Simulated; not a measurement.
{"material": "amorphous SiO₂/largely crystalline HfO₂ with an oxide layer of 75% Ho and 25% Gd", "family": "dipole layers between amorphous silica and largely crystalline hafnia", "design": {"dopant": "Ho", "codopant": "Gd", "share": 25}, "added_cations_1e14_per_cm2": {"Gd": 1.81, "Ho": 5.44}, "method": "Learned potentials made this structure. NEP89 quenched the two films, and PET-MAD relaxed them, and then, with every mass set to 25 u, melted the middle of the stack at 5000 K, held it at 3200 K for 4.5 ps, cooled it to 1400 K in 9 ps and then to 100 K, and relaxed it. r²SCAN in VASP at 420 eV (PAW, Γ point, dipole correction) then relaxed it for up to 12 steps, towards 0.12 eV/Å. Atoms tagged 0 stayed where the potentials put them, and those tagged 2 moved as one body. A threshold shift is the vacuum step of a blank, which is the same stack with a layer of HfO₂, less this stack's. The learned potential is poor for open 4f shells, so it melted Y in place of Gd, and only the DFT relaxation tells the two apart. There Gd is trivalent, with its 4f electrons held in the core, so their levels are left out of the gap. The learned potential is poor for open 4f shells, so it melted Y in place of Ho, and only the DFT relaxation tells the two apart. There Ho is trivalent, with its 4f electrons held in the core, so their levels are left out of the gap. Our DFT code has no PAW file of Eu, Gd or Yb with 4f in the core, so VASP calculated these cells. The undoped ones are our DFT code's.", "check_against_measurements": "This method missed its check: for six elements, differences between mean shifts were 0.32 V off, where 0.25 was allowed and predicting no change gives 0.44. That supports a large change's direction, and not its size. The other quantities are unchecked. Measured with Gd alone, in other stacks: about −0.35 V from a cap of unknown dose, though +0.11 V without the gate's silicon overlayer (Caraveo-Frescas et al., Applied Physics Letters, 2012). No measured shift was compared for Ho.", "limits": "There is no silicon channel, gate metal or fixed charge, and the layer was put at the interface by hand. The potentials have no explicit long-range electrostatics. PET-MAD's energies favour large dipoles more than r²SCAN's do, so it probably exaggerates differences between layers. The slab's free faces can set its gap. The melt's height is fixed by an assumed volume for each oxide, which the added thickness mostly repeats.", "note": "This is one small glass. Its step scatters from glass to glass by 0.6 to 1.2 V, depending on the layer, so only the mean of many is a prediction. A state's shares are of its weight inside VASP's PAW spheres, and another division would give other shares.", "caution": "Some of these results are doubtful; see the notes after them.", "zero_of_the_shifts": "The blank only adds HfO₂ to HfO₂, which should shift nothing, yet its vacuum step lies 0.26 ± 0.05 V from that of the stack with no layer, for an unknown cause. So the zero of these shifts is unsure by about that much, and those from the blank were mostly more negative than the measured ones. This layer's mean shift is negative from the blank and positive from the stack with no layer, so the calculation doesn't show which way it moves a threshold.", "threshold_shift_of_all_cells_V": {"mean": -0.245, "standard_error": 0.076, "cells": 127, "mean_from_the_stack_with_no_layer": 0.015}, "r2SCAN": {"vacuum_step_hafnia_less_silica_eV": -0.755, "slab_gap_eV": 4.416, "highest_filled_state_shares": {"O": 0.95, "Si": 0.0, "Hf": 0.05, "Gd": 0.0, "Ho": 0.0}, "lowest_empty_state_shares": {"O": 0.26, "Si": 0.06, "Hf": 0.33, "Gd": 0.25, "Ho": 0.1}, "threshold_shift_V": -0.213, "largest_force_left_eV_per_angstrom": 0.599, "dopants": {"Gd": {"effective_coordination_number": 5.64, "oxygen_bond_angstrom": 2.288, "share_of_its_oxygens_on_Si": 0.2, "share_of_its_oxygens_on_Hf": 0.8}, "Ho": {"effective_coordination_number": 5.81, "oxygen_bond_angstrom": 2.277, "share_of_its_oxygens_on_Si": 0.37, "share_of_its_oxygens_on_Hf": 0.67}}, "Si_O_Si_bridges": 43, "oxygens_on_one_Si": 10, "O_O_bonds": 0}, "structure_from_the_learned_potentials": {"cell_angstrom": [10.5, 10.5, 29.0], "elements": "O O O Si O O Si O O Si Si Si O O Si Si O Si O Si O Si Si Si O O Si O Si O O O Si Si O O Si O O Si O O Si O O O O O O O O O O Si O Si Si O O Si O O O O O O O O Si O O O O Hf Hf O O O O O O O O Hf Hf O O Hf O O O Hf O O O O Hf Hf O O O O Hf O Hf O O O Hf O Hf Hf O O O O O Hf Hf Hf O O O Hf Hf O O Hf O Hf O O O Hf O Hf O O O O Hf O Hf O O O O O Gd O Ho O Ho Ho O Gd O O Ho O O Ho Ho O", "tags": "01101111001111000100001000001101110101111011110100001100111001111000101021211221222121121211111111222211122221221211122112212211122222112112221111111111111111111111", "positions_angstrom": [[9.99, 1.163, 5.248], [6.742, 1.576, 10.42], [2.542, 9.652, 13.708], [6.334, 0.602, 7.038], [10.023, 8.009, 9.223], [2.024, 4.653, 14.69], [7.5, 2.706, 11.29], [0.705, 9.829, 11.424], [8.33, 4.993, 7.741], [7.31, 4.896, 9.005], [0.149, 1.664, 9.122], [3.621, 7.678, 9.193], [7.802, 9.818, 11.089], [0.599, 3.002, 9.95], [10.016, 8.405, 7.629], [2.273, 7.023, 6.858], [2.165, 5.665, 5.96], [8.875, 6.482, 13.062], [5.89, 4.426, 8.324], [10.462, 2.546, 6.037], [2.137, 4.033, 8.029], [7.879, 7.685, 5.815], [3.437, 5.696, 11.47], [8.198, 4.75, 6.124], [9.816, 9.944, 7.128], [5.176, 10.099, 6.486], [4.969, 8.501, 6.708], [7.59, 0.715, 6.02], [6.049, 4.645, 13.14], [7.884, 6.307, 9.653], [8.616, 7.689, 7.252], [5.47, 4.134, 14.589], [1.47, 5.993, 13.929], [9.494, 6.626, 9.954], [2.608, 6.528, 8.383], [7.671, 3.922, 10.239], [9.007, 10.452, 5.803], [10.058, 3.717, 14.824], [2.633, 4.649, 10.517], [7.678, 0.363, 9.855], [3.137, 0.298, 11.387], [3.49, 7.952, 6.264], [3.133, 8.434, 14.59], [9.4, 6.816, 11.573], [9.238, 0.967, 9.62], [4.889, 0.342, 13.438], [8.546, 9.016, 5.051], [8.772, 2.165, 12.067], [6.987, 0.029, 8.403], [0.841, 7.789, 6.907], [8.214, 6.169, 5.281], [1.482, 3.083, 5.676], [4.056, 6.898, 10.543], [3.279, 0.442, 13.006], [6.249, 7.796, 5.97], [5.566, 3.624, 6.925], [1.384, 4.362, 9.478], [8.31, 7.783, 13.867], [1.379, 0.616, 9.268], [2.477, 4.132, 6.444], [10.492, 2.224, 7.62], [6.434, 3.168, 12.493], [3.326, 9.043, 16.126], [2.684, 8.925, 9.612], [2.284, 6.167, 12.523], [5.664, 2.043, 7.238], [4.088, 3.887, 6.297], [4.992, 8.235, 8.297], [1.942, 10.137, 10.464], [6.736, 4.058, 5.877], [0.18, 5.513, 9.591], [9.41, 3.754, 5.694], [3.602, 0.416, 21.935], [1.32, 2.378, 18.195], [2.19, 5.672, 22.42], [2.383, 2.244, 20.174], [10.44, 4.157, 18.025], [8.811, 2.174, 23.9], [8.812, 9.17, 23.901], [7.897, 5.523, 16.438], [1.075, 0.423, 22.135], [6.326, 3.924, 22.135], [0.753, 9.174, 23.947], [5.065, 9.592, 16.898], [10.106, 0.422, 23.527], [7.667, 5.571, 20.213], [2.409, 2.458, 16.329], [2.191, 9.172, 22.42], [2.487, 5.777, 20.307], [8.812, 5.674, 23.902], [7.718, 0.204, 14.273], [9.175, 3.804, 19.896], [7.731, 2.136, 20.292], [4.54, 7.924, 14.014], [2.481, 4.213, 18.154], [10.229, 2.04, 19.567], [3.666, 7.514, 19.785], [8.907, 0.34, 19.79], [8.854, 7.417, 21.943], [3.561, 9.17, 23.893], [8.854, 0.418, 21.944], [0.752, 2.174, 23.948], [9.041, 0.594, 15.88], [2.502, 9.15, 20.345], [1.111, 5.751, 18.723], [6.327, 0.425, 22.135], [3.601, 3.92, 21.937], [1.073, 3.922, 22.132], [4.854, 7.422, 23.522], [10.206, 5.679, 20.142], [7.442, 9.174, 22.428], [2.189, 2.174, 22.42], [10.176, 9.263, 19.447], [6.0, 2.173, 23.948], [2.092, 0.471, 18.268], [7.908, 3.815, 18.346], [5.054, 6.122, 19.361], [4.854, 0.422, 23.52], [10.106, 3.922, 23.526], [9.037, 3.871, 16.443], [8.124, 0.47, 17.934], [1.076, 7.422, 22.134], [6.327, 7.424, 22.137], [1.086, 2.437, 14.806], [4.854, 3.922, 23.521], [6.001, 5.672, 23.949], [7.591, 7.414, 18.298], [6.759, 5.562, 18.374], [2.427, 7.278, 18.218], [7.441, 2.174, 22.427], [3.559, 2.171, 23.89], [3.561, 5.674, 23.892], [0.754, 5.672, 23.946], [10.106, 7.422, 23.526], [7.781, 9.18, 20.357], [8.997, 7.543, 19.76], [3.603, 7.418, 21.935], [4.856, 1.811, 19.428], [10.408, 1.902, 16.72], [8.851, 3.921, 21.944], [7.441, 5.673, 22.429], [6.001, 9.175, 23.948], [3.438, 0.454, 19.796], [10.258, 7.105, 17.94], [7.75, 2.378, 16.006], [10.381, 0.879, 14.342], [6.516, 8.712, 15.911], [10.315, 6.094, 13.812], [3.705, 4.152, 16.133], [4.805, 5.212, 12.253], [6.552, 2.071, 18.113], [5.37, 0.976, 16.466], [9.494, 0.156, 12.373], [6.192, 1.832, 14.462], [4.608, 9.303, 18.839], [4.01, 3.953, 19.728], [5.33, 4.089, 17.73], [2.576, 1.799, 13.555], [8.493, 7.64, 16.264], [1.969, 7.286, 14.826], [9.884, 9.354, 16.338], [1.094, 9.008, 17.721], [6.379, 8.989, 13.596], [7.492, 5.487, 13.099]]}, "structure_after_r2SCAN": {"cell_angstrom": [10.5, 10.5, 29.0], "elements": "O O O Si O O Si O O Si Si Si O O Si Si O Si O Si O Si Si Si O O Si O Si O O O Si Si O O Si O O Si O O Si O O O O O O O O O O Si O Si Si O O Si O O O O O O O O Si O O O O Hf Hf O O O O O O O O Hf Hf O O Hf O O O Hf O O O O Hf Hf O O O O Hf O Hf O O O Hf O Hf Hf O O O O O Hf Hf Hf O O O Hf Hf O O Hf O Hf O O O Hf O Hf O O O O Hf O Hf O O O O O Gd O Ho O Ho Ho O Gd O O Ho O O Ho Ho O", "tags": "01101111001111000100001000001101110101111011110100001100111001111000101021211221222121121211111111222211122221221211122112212211122222112112221111111111111111111111", "positions_angstrom": [[9.99, 1.163, 5.248], [6.659, 1.623, 10.291], [2.728, 10.128, 13.496], [6.334, 0.602, 7.038], [10.022, 7.995, 9.212], [2.182, 5.2, 14.707], [7.381, 2.771, 11.154], [0.787, 9.846, 11.355], [8.33, 4.993, 7.741], [7.31, 4.896, 9.005], [0.128, 1.668, 9.119], [3.619, 7.693, 9.154], [7.664, 9.873, 11.128], [0.629, 2.97, 9.974], [10.016, 8.405, 7.629], [2.273, 7.023, 6.858], [2.165, 5.665, 5.96], [8.929, 6.612, 12.913], [5.89, 4.426, 8.324], [10.462, 2.546, 6.037], [2.137, 4.033, 8.029], [7.879, 7.685, 5.815], [3.355, 5.828, 11.458], [8.198, 4.75, 6.124], [9.816, 9.944, 7.128], [5.176, 10.099, 6.486], [4.969, 8.501, 6.708], [7.59, 0.715, 6.02], [6.067, 4.853, 12.961], [7.872, 6.297, 9.681], [8.616, 7.689, 7.252], [5.796, 4.214, 14.423], [1.501, 6.407, 13.872], [9.523, 6.572, 9.875], [2.608, 6.528, 8.383], [7.884, 3.838, 10.074], [9.007, 10.452, 5.803], [10.383, 3.913, 14.3], [2.59, 4.707, 10.544], [7.612, 0.381, 9.857], [3.221, 0.465, 11.083], [3.49, 7.952, 6.264], [3.274, 8.83, 14.279], [9.6, 6.693, 11.48], [9.216, 0.988, 9.733], [5.137, 0.631, 13.021], [8.546, 9.016, 5.051], [8.393, 2.17, 12.225], [6.987, 0.029, 8.403], [0.841, 7.789, 6.907], [8.214, 6.169, 5.281], [1.482, 3.083, 5.676], [4.067, 6.934, 10.495], [3.523, 0.789, 12.657], [6.249, 7.796, 5.97], [5.566, 3.624, 6.925], [1.391, 4.348, 9.474], [8.364, 8.012, 13.474], [1.318, 0.581, 9.142], [2.477, 4.132, 6.444], [10.492, 2.224, 7.62], [6.224, 3.472, 12.08], [3.592, 9.365, 15.808], [2.681, 8.945, 9.519], [2.151, 6.421, 12.375], [5.664, 2.043, 7.238], [4.088, 3.887, 6.297], [4.992, 8.235, 8.297], [1.979, 10.181, 10.346], [6.736, 4.058, 5.877], [0.166, 5.462, 9.441], [9.41, 3.754, 5.694], [3.975, 0.656, 21.43], [1.64, 2.589, 17.748], [2.562, 5.913, 21.915], [2.725, 2.457, 19.71], [10.775, 4.398, 17.531], [9.183, 2.414, 23.394], [9.185, 9.41, 23.395], [8.248, 5.766, 15.978], [1.447, 0.663, 21.629], [6.698, 4.164, 21.63], [1.125, 9.414, 23.441], [5.379, 9.836, 16.504], [10.479, 0.662, 23.022], [8.007, 5.782, 19.716], [2.666, 2.638, 15.886], [2.563, 9.413, 21.915], [2.828, 6.022, 19.818], [9.184, 5.914, 23.397], [7.981, 0.228, 14.062], [9.508, 4.053, 19.394], [8.068, 2.382, 19.796], [4.6, 8.252, 13.592], [2.793, 4.391, 17.745], [10.554, 2.283, 19.088], [3.992, 7.746, 19.292], [9.258, 0.581, 19.324], [9.226, 7.657, 21.437], [3.933, 9.411, 23.388], [9.227, 0.658, 21.438], [1.124, 2.414, 23.442], [9.311, 0.799, 15.552], [2.824, 9.376, 19.854], [1.446, 5.974, 18.243], [6.699, 0.665, 21.629], [3.973, 4.16, 21.431], [1.445, 4.163, 21.627], [5.226, 7.663, 23.016], [10.551, 5.904, 19.66], [7.815, 9.414, 21.922], [2.561, 2.414, 21.914], [10.515, 9.52, 18.95], [6.372, 2.413, 23.443], [2.376, 0.69, 17.814], [8.268, 4.051, 17.835], [5.409, 6.428, 18.83], [5.226, 0.662, 23.015], [10.479, 4.162, 23.021], [9.377, 4.11, 15.96], [8.438, 0.709, 17.492], [1.448, 7.662, 21.628], [6.7, 7.664, 21.631], [1.298, 2.557, 14.382], [5.226, 4.163, 23.016], [6.373, 5.913, 23.444], [7.948, 7.658, 17.832], [7.114, 5.804, 17.889], [2.753, 7.49, 17.734], [7.813, 2.414, 21.921], [3.931, 2.411, 23.385], [3.933, 5.914, 23.386], [1.126, 5.912, 23.441], [10.478, 7.662, 23.02], [8.149, 9.423, 19.869], [9.358, 7.799, 19.259], [3.975, 7.659, 21.43], [5.164, 1.99, 18.871], [10.698, 2.146, 16.272], [9.224, 4.161, 21.438], [7.814, 5.914, 21.923], [6.373, 9.415, 23.442], [3.744, 0.672, 19.315], [10.593, 7.346, 17.499], [8.112, 2.619, 15.544], [10.591, 1.077, 13.92], [6.673, 8.795, 15.512], [10.315, 6.474, 13.885], [3.979, 4.327, 15.731], [4.661, 5.438, 12.38], [6.883, 2.33, 17.638], [5.778, 1.177, 16.002], [9.545, 0.222, 12.21], [6.606, 2.013, 14.034], [4.936, 9.529, 18.422], [4.385, 4.178, 19.256], [5.696, 4.323, 17.328], [2.854, 2.206, 13.102], [8.764, 7.902, 15.81], [2.001, 7.819, 14.552], [10.182, 9.573, 15.928], [1.428, 9.209, 17.231], [6.509, 9.202, 13.184], [7.529, 5.652, 12.884]]}, "notes_on_the_results": {"known_limit": "Where our DFT code holds a lanthanide's 4f shell in the core, it uses pslibrary's PAW files with an added f projector. That projector was set by agreement with VASP, so a repeat in VASP isn't wholly independent. "}, "run_times": ["melt and quench of 2 cells with the learned potential PET-MAD, 64 runs (164 atoms): 2,476 to 5,236 s each on 4 vCPUs (AMD EPYC, Intel Xeon).", "r²SCAN relaxation in VASP, 128 runs (164 atoms): 1,748 to 6,874 s each on 16 vCPUs (AMD EPYC, Intel Xeon).", "HSE06 single point in VASP, 4 runs (164 atoms): 1,313 to 2,103 s each on 16 vCPUs (AMD EPYC, Intel Xeon)."]}